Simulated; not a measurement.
{"formula": "Sr2InRhO5", "space_group": "Cmc2_1", "property": "relaxed structure and formation energy", "method": {"name": "r²SCAN", "program": "dft", "known_error": "On oxides and halides in our tests, it missed measured formation enthalpies by 0.07 eV per atom and volumes by 1% on average. Its competing phases and elements may have used any of our builds. Put on one zero, their energies agreed within 0.13 meV per atom in nine of ten, but about one magnetic run in fifty ended in another state."}, "notes": ["A learned potential took the relaxation's first steps, and DFT finished it. No distortion of lower symmetry was looked for, except any that an order of spins or orbitals brings, so the crystal may be unstable against one.", "The hull is built from a list of measured and predicted phases of these elements, in the same method. Most of those were relaxed by a learned potential and then loosely by DFT, which in a few left the potential's cell as it was.", "In our tests the cohesive energies of 22 transition metals missed by 0.4 eV per atom on average, and a compound carries its elements' errors in proportion.", "A label such as Sr1 counts that element's sites, in the structure's order.", "Our list of phases has no other structure of this formula, so none was compared.", "The gap of an oxide of Zn, Cd, In or tetravalent Sn in r²SCAN is often half the real one."], "values": {"formation_energy_eV_per_atom": -2.087, "energy_above_hull_meV_per_atom": 114, "cohesive_energy_eV_per_atom": 4.94, "band_gap_eV": 1.41, "gap_is_direct": false, "least_direct_gap_eV": 1.5, "density_g_per_cm3": 6.27, "volume_Å3_per_atom": 13.91, "magnetic_order": "none", "dimensions_of_bonding": 3, "is_polar": true, "nearest_neighbours_Å": {"In–O": 2.03, "Rh–O": 2.07, "Sr–O": 2.37}, "neighbours": {"Sr1": "6 O at 2.37 to 2.64 Å [2 more O at 3.46 Å]", "Sr2": "8 O at 2.49 to 2.78 Å", "In": "5 O at 2.03 to 2.23 Å [InO₅ trigonal bipyramid]", "Rh": "6 O (1 at 2.07, 4 at 2.13 and 1 at 2.15 Å) [RhO₆ octahedron, angles 74 to 105°]", "O1": "1 Rh at 2.07 Å, 2 In at 2.08 Å and 2 Sr at 2.64 and 2.75 Å", "O2": "2 Rh at 2.13 Å (105° apart) and 3 Sr (1 at 2.37 and 2 at 2.59 Å)", "O3": "2 Rh at 2.13 Å, 1 In at 2.22 Å and 1 Sr at 2.49 Å", "O4": "1 Rh at 2.15 Å, 1 In at 2.23 Å (Rh–O–In 178°) and 4 Sr (2 at 2.53 and 2 at 2.78 Å)", "O5": "1 In at 2.03 Å and 4 Sr (2 at 2.47 and 2 at 2.59 Å)"}, "shortest_distances_of_other_pairs_Å": {"Sr–Rh": 3.09, "In–Rh": 3.12, "Sr–Sr": 3.38, "In–In": 3.38, "Rh–Rh": 3.38, "Sr–In": 3.44}, "lowest_mixture_of_other_formulas": [{"formula": "Sr3InRhO6", "space_group": "R-3c", "share_of_atoms": 0.611, "formation_energy_eV_per_atom": -2.378, "structure_is_from": "the Materials Project"}, {"formula": "SrIn2O4", "space_group": "Pnma", "share_of_atoms": 0.194, "formation_energy_eV_per_atom": -2.242, "structure_is_from": "the Materials Project"}, {"formula": "SrRh2O4", "space_group": "Pnma", "share_of_atoms": 0.194, "formation_energy_eV_per_atom": -1.602, "structure_is_by_analogy": true}], "energy_above_that_mixture_meV_per_atom": 114}, "structure": {"cell": {"a": 3.384, "b": 13.609, "c": 10.876}, "sites": [["Sr", "4a", 0, 0.0995, 0], ["Sr", "4a", 0, 0.1437, 0.3722], ["In", "4a", 0, 0.4598, 0.2123], ["Rh", "4a", 0, 0.2239, 0.6383], ["O", "4a", 0, 0.0739, 0.6096], ["O", "4a", 0, 0.2732, 0.0191], ["O", "4a", 0, 0.2999, 0.253], ["O", "4a", 0, 0.3795, 0.6714], ["O", "4a", 0, 0.5009, 0.3915]], "relaxed_in": "r²SCAN", "before_relaxation": {"source": "a calculated one from the Alexandria database", "space_group": "Cmc2_1", "cell": {"a": 3.429, "b": 13.744, "c": 11.103}, "sites": [["Sr", "4a", 0, 0.0963, 0], ["Sr", "4a", 0, 0.1433, 0.3647], ["In", "4a", 0, 0.4558, 0.2084], ["Rh", "4a", 0, 0.2267, 0.6276], ["O", "4a", 0, 0.076, 0.6035], ["O", "4a", 0, 0.2705, 0.0084], ["O", "4a", 0, 0.2953, 0.2401], ["O", "4a", 0, 0.3823, 0.6664], ["O", "4a", 0, 0.4991, 0.3853]]}}, "notes_on_the_results": {"notes": ["Through its 6 O, Sr1 shares a face with 1 Sr, edges with 3 Sr, 2 In and 2 Rh, and corners with 6 Sr (Sr–O–Sr 112 to 176°), 2 In and 1 Rh. Through its 8 O, Sr2 shares faces with 3 Sr and 1 Rh, edges with 1 Sr, 2 In and 2 Rh, and corners with 6 Sr, 3 In and 2 Rh. Through its 5 O, In shares edges with 4 Sr and 2 Rh, and corners with 5 Sr, 2 In (In–O–In 109°) and 1 Rh. Through its 6 O, Rh shares a face with 1 Sr, edges with 4 Sr, 2 In and 2 Rh, and corners with 3 Sr and 1 In.", "The formation energy is relative to fcc Sr (ferromagnetic in r²SCAN, unlike the real metal; the moments lower that metal by about 8 meV per Sr atom), tetragonal In, fcc Rh and O₂ molecules.", "No moments survive from a start with parallel spins.", "The band gap is indirect, from the zone-boundary point k = (0.5, 0.5, 0) to Γ. The least direct gap lies at Γ. Here k is in the reciprocal axes of the conventional cell."]}, "run_times": {"relaxation_and_ground_state": ["The learned potential PET-MAD, first guess at the structure, which DFT may not use (18 atoms): 14 s on 4 vCPUs (AMD EPYC).", "r²SCAN single point, 2 runs (18 atoms): 36 s (81 k-points, spin-polarised) and 42 s (180 k-points) on 4 vCPUs (AMD EPYC).", "r²SCAN relaxation (18 atoms, 81 k-points, 7 steps): 18 s on 16 vCPUs (AMD EPYC).", "r²SCAN single point with band energies (18 atoms, 81 k-points, bands at 51 k-points): 13 s on 16 vCPUs (AMD EPYC).", "r²SCAN single point with band energies (18 atoms, 81 k-points, bands at 9 k-points): 24 s on 4 vCPUs (AMD EPYC).", "Together these used 16 vCPU-minutes."]}}